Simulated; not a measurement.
{"formula": "SnTaS2", "space_group": "P6_3/mmc", "property": "Seebeck coefficient against doping and temperature", "of": {"carriers": "electrons"}, "method": {"name": "Boltzmann equation at a constant relaxation time, on r²SCAN's bands with spin–orbit coupling", "program": "The DFT code and BoltzTraP2 26.3.1", "known_error": "In our tests on six undoped semimetals at 300 K, it had the wrong sign in four, and missed the measured coefficients by 9 to 177 μV/K. In later tests with the DFT code on ScAs and WSi₂, whose bands overlap by over 1 eV, it had the right signs, and missed their small coefficients by up to 7 μV/K. Our only test on a doped crystal whose bands overlap by over 0.1 eV in r²SCAN was Cu₃SbSe₄, which is really a semiconductor, and there it missed measured coefficients by up to 340 μV/K."}, "notes": ["Each mass is that of one parabolic band with as many electrons and the same conductivity or Seebeck coefficient. Those are of the electrons alone, and count the undoped crystal's own among them. The Seebeck mass is null where no such band was found.", "The values without an axis are for grains of all orientations side by side.", "While one sign of carrier conducts, the coefficient depends on how the relaxation time changes with energy, and not on its length. The second set of values has scattering in proportion to the density of states, which in doped crystals missed measurements by more, nearly always falling short, and sometimes had the wrong sign. Among undoped semimetals it had the measured sign in CoSi, NbP, NbAs, TaAs and ScAs, but on r²SCAN's bands not in Fe₂VAl.", "Doping only moves the Fermi level in the static crystal's bands, which is crude at 10²¹ per cm³. Phonon drag and polarons are left out, and whether the crystal can be so doped or so heated isn't calculated."], "caution": "Some of these results are doubtful; see the notes after them.", "structure": {"cell": {"a": 3.328, "c": 17.516}, "sites": [["Sn", "2a", 0, 0, 0], ["Ta", "2c", "1/3", "2/3", 0.25], ["S", "4e", 0, 0, 0.1615]], "relaxed_in": "r²SCAN", "starting_structure": "a measured one from the Crystallography Open Database"}, "values": {"seebeck_coefficient_microvolt_per_K": null}, "ground_state": {"method": "r²SCAN", "program": "dft", "energy_above_hull_meV_per_atom": 2, "magnetic_order": "none"}, "notes_on_the_results": {"notes": ["The interpolation puts a band edge 59 meV beyond every calculated level, which is more than our check allows. So the figures are only a guide, and aren't counted as this crystal's values.", "The undoped crystal's own electrons and holes change the coefficient by 10 μV/K or more up to 10²¹ per cm³ at 300 K, up to 10²¹ at 600 K and up to 10²¹ at 900 K, and the second set's often at heavier doping and lower temperature too. Those values, of which some even have their sign reversed, hang on the overlap, and on giving electrons and holes the same relaxation time. r²SCAN can close a real gap.", "The bands have an overlap of 3.86 eV, against an overlap of 4.11 eV without spin–orbit coupling. A narrow gap or an overlap can change much with the method, and these results with it.", "Within 0.3 eV of their bottom, the conduction bands have minima at H (2 valleys). Valleys with a barrier of under 15 meV between them count as one.", "BoltzTraP2 interpolated the bands from 701 k-points that symmetry leaves distinct, and misses further points in and around the overlap by about 6 meV.", "If the real crystal has a gap, even HSE06 may leave it too narrow or closed, since the structure was relaxed without one, which can move the bonds that set it.", "The undoped values hang on the overlap, and the coefficient above all on the assumption that electrons and holes have the same relaxation time. At 300 K the two sets disagree even in its sign, so the bands alone don't settle it.", "The highest power factor is sought among the dopings of 10¹⁷ to 10²¹ per cm³ that give the coefficient the carriers' own sign, and leave the Fermi level within 0.5 eV of the overlap. At 300, 600 and 900 K it is still rising at one of those limits. At 300, 600 and 900 K its coefficient is under 100 μV/K in size, so the carriers' own conduction of heat would leave a poor thermoelectric.", "The remaining notes are on the crystal's structure and ground state.", "Spin–orbit coupling takes the ground state's density of states at the Fermi level from 0.25 to 0.31 per eV per atom."]}, "run_times": {"this_property": ["r²SCAN+SOC single point with band energies, 4 runs (8 atoms, 441 k-points): from 13 s (bands at 32 k-points) to 35 s (bands at 242 k-points) on 16 vCPUs (AMD EPYC), summing to 1.7 min.", "BoltzTraP2, band interpolation and Boltzmann transport (8 atoms, 17 bands, 701 irreducible k-points): 82 s on 4 vCPUs (Intel Xeon).", "BoltzTraP2, band interpolation and search for valleys (8 atoms, 17 bands, 701 irreducible k-points): 50 s on 4 vCPUs (Intel Xeon).", "Together these used 36 vCPU-minutes."]}}